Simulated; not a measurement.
{"material": "amorphous Fe₇₄Si₁₃B₉Zr₃Cu₁", "nominal_atomic_percent": {"B": 9.0, "Cu": 1.0, "Fe": 74.0, "Si": 13.0, "Zr": 3.0}, "how_its_cells_were_made": "The learned potential PET-OMat-S 1.0 cooled 4 melts of about 100 atoms (starting temperature 2500 to 2800 K) at 70 to 78 K/ps, with its pressure corrected to DFT's, to 45% of their starting temperature, and then to 300 K in a few ps. VASP, in r²SCAN at one k-point, with collinear spin from a ferromagnetic start, then relaxed each glass's atoms and volume at 0 K. So fast a quench leaves more disorder than a real glass has, and the composition may really crystallise or unmix.", "cell": "Number 3 of 4. One cell's values scatter about the glass's.", "atoms_in_the_cell": {"B": 9, "Cu": 1, "Fe": 74, "Si": 13, "Zr": 3}, "structure": {"method": "A learned potential's quench, relaxed in r²SCAN by VASP.", "cubic_cell_side_angstrom": 10.517, "positions_angstrom": {"B": [[4.71, 1.47, 1.24], [3.44, 8.22, 5.22], [5.1, 7.56, 5.49], [8.0, 4.78, 6.09], [6.53, 8.66, 5.56], [3.87, 0.84, 6.88], [10.06, 10.49, 0.95], [2.47, 5.15, 0.72], [0.94, 7.87, 9.98]], "Cu": [[6.31, 5.88, 9.5]], "Fe": [[1.54, 4.7, 5.33], [3.62, 6.07, 5.48], [5.55, 6.93, 7.51], [2.79, 10.4, 8.26], [5.2, 2.83, 10.36], [3.3, 0.64, 2.46], [0.4, 5.97, 0.79], [3.31, 7.78, 7.35], [8.59, 6.28, 10.5], [1.04, 1.29, 1.65], [7.59, 2.25, 9.02], [10.36, 6.37, 8.84], [1.12, 1.95, 9.41], [9.7, 2.29, 7.71], [9.69, 3.64, 5.66], [9.98, 10.21, 3.04], [9.9, 6.08, 6.25], [0.78, 3.67, 1.37], [2.3, 7.19, 1.47], [6.52, 0.36, 5.52], [4.1, 4.85, 9.6], [5.26, 10.17, 0.33], [7.73, 9.34, 3.85], [10.43, 2.69, 3.56], [3.43, 4.53, 7.31], [0.18, 7.68, 3.0], [2.31, 9.1, 3.64], [9.75, 3.89, 9.89], [9.96, 8.3, 0.73], [1.03, 8.35, 7.9], [5.32, 5.08, 3.64], [7.36, 4.04, 10.51], [9.25, 2.12, 1.14], [2.9, 8.75, 10.05], [4.84, 2.52, 6.57], [2.19, 2.79, 3.41], [7.05, 8.14, 10.25], [1.71, 4.27, 9.52], [5.84, 4.82, 6.02], [4.03, 7.17, 3.31], [3.52, 2.38, 8.66], [6.55, 7.15, 3.87], [4.77, 9.51, 6.58], [5.92, 2.7, 4.5], [0.87, 10.01, 9.89], [4.94, 9.32, 4.15], [2.53, 5.12, 2.87], [7.43, 6.76, 6.01], [3.87, 1.1, 4.75], [6.68, 5.98, 1.62], [4.71, 7.28, 0.27], [3.05, 0.65, 0.04], [2.27, 9.85, 5.98], [5.54, 0.89, 8.33], [9.43, 0.85, 9.7], [8.32, 4.68, 8.06], [0.41, 4.22, 7.64], [0.14, 5.2, 3.53], [8.1, 10.0, 1.31], [2.42, 6.52, 9.48], [5.82, 0.59, 2.85], [9.83, 0.99, 5.58], [9.35, 8.89, 9.0], [8.96, 4.53, 1.89], [6.11, 8.65, 2.02], [4.54, 5.05, 1.38], [7.42, 2.73, 6.49], [2.97, 3.0, 0.77], [6.89, 1.45, 0.75], [1.45, 7.32, 5.14], [7.74, 4.52, 4.14], [4.42, 2.92, 2.69], [6.65, 3.44, 2.17], [7.03, 9.04, 7.6]], "Si": [[1.66, 6.12, 7.22], [3.83, 8.99, 1.79], [1.38, 9.44, 1.55], [0.35, 0.15, 7.66], [4.98, 8.93, 8.86], [7.32, 10.35, 9.55], [8.16, 0.53, 7.34], [5.89, 3.79, 8.27], [8.11, 7.07, 8.2], [3.73, 3.75, 4.93], [8.27, 7.67, 2.05], [1.33, 0.69, 4.15], [8.89, 6.64, 4.16]], "Zr": [[9.41, 8.85, 5.99], [1.81, 2.21, 6.42], [8.14, 1.64, 3.61]]}}, "density": {"method": "The volume that VASP's r²SCAN gave after the learned potential's quench.", "known_error": "Against 31 measured amorphous metals it was 3% high on average, and its root-mean-square error in a change was 9%.", "g_per_cm3": 7.04}}